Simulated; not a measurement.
{"formula": "ZnO", "space_group": "P6_3mc", "property": "point defect", "of": {"defect": "Al on Zn's site", "site": ["Zn", "2b", "1/3", "2/3", 0.1665]}, "method": {"name": "HSE06 supercell at one k-point, with the atoms held where r²SCAN left them after a search in PBEsol, and corrected for its size", "program": "VASP 6.6.1, with our DFT code for the band gap and the permittivities, and pydefect 0.10.1 for the correction"}, "notes": ["Only the nearest neighbours are listed, so longer bonds may be left out.", "The remaining notes are on the crystal's structure and ground state.", "A crystal with this formula and space group has been made, but this one began from another, predicted structure, and needn't have the same arrangement of atoms.", "The gap of an oxide of Zn, Cd, In or tetravalent Sn in r²SCAN is often half the real one."], "caution": "Some of these results are doubtful; see the notes after them.", "structure": {"cell": {"a": 3.224, "c": 15.732}, "sites": [["Zn", "2a", 0, 0, 0], ["Zn", "2b", "1/3", "2/3", 0.1665], ["Zn", "2b", "1/3", "2/3", 0.8333], ["O", "2a", 0, 0, 0.1252], ["O", "2b", "1/3", "2/3", 0.292], ["O", "2b", "1/3", "2/3", 0.9588]], "relaxed_in": "r²SCAN", "starting_structure": "a calculated one from the Open Quantum Materials Database"}, "values": {"host_band_gap_eV": 2.44, "stable_charges": [1, 0], "transition_levels": [{"charges": "+1/0", "above_valence_band_eV": 2.41, "below_conduction_band_eV": 0.03, "kind": "shallow donor"}]}, "measured": ["Measured on ZnO (wurtzite, P63mc): defect level below the conduction band 53 meV (for Al, donor, Zn site).", "Measured on ZnO (wurtzite, P63mc): defect level below the conduction band 53 meV, or 0.053 eV (for Al, donor, Zn site).", "Measured on ZnO (wurtzite, P63mc): defect level below the conduction band 0.053 eV (for Al, donor, Zn site)."], "ground_state": {"method": "r²SCAN", "program": "our DFT code", "energy_above_hull_meV_per_atom": 6, "magnetic_order": "none"}, "notes_on_the_results": {"notes": ["Charges from +1 to −1 were calculated, in a supercell of 108 atoms whose images lie 9.7 Å apart. There, at one mean-value k-point, away from Γ, VASP relaxed eleven defect structures with PBEsol, and then, with r²SCAN, the best at each charge that the defect held. A relaxation stops, often at its first step in the second functional, once it is predicted to gain under 4 meV more in the first or 8 meV in the second, and that gain is counted. One that runs out of steps may have up to 50 meV left. The size correction (after Kumagai and Oba) uses a static permittivity of 9.1 to 9.4 by axis. Of three sites it is on the one that is lowest at a charge of +1, by 0.04 and 0.04 eV in PBEsol. Its other charges were started only there, and on another site its levels may differ.", "VASP then ran HSE06 on two of the defect's structures and on the perfect cell, with the atoms held. Those are the states that were stable in r²SCAN or might become so, and the hybrid hasn't tested any other charge. The valence-band top is the perfect cell's highest level, moved by r²SCAN's step from its k-point to the true top, and the gap of 2.4 eV is HSE06's by our DFT code.", "As the Fermi level rises through the gap, the defect's charge goes from +1 to 0. (+1/0) is shallow: no deeper state of its electron was found, and a hydrogen-like model with a calculated band mass of 0.2 free-electron masses binds it by roughly 0.032 eV. No negative state was found to be stable in the gap.", "Counting from the valence-band top, the study from r²SCAN's energies, in the same gap, has (+1/0) shallow, about 0.032 eV from the conduction-band bottom by a hydrogen-like model.", "At a charge of +1, it has 4 O at 1.79 Å, where Zn had 4 O at 1.97 Å.", "At a charge of −1 the extra electrons spread widely from each of the search's usual starting structures that settled in PBEsol, whose conduction band lies too low. So three distorted starting structures were relaxed again at a k-point where that band lies 0.88 eV higher. None gave a settled structure with those electrons localised in the gap. A DX centre isn't ruled out.", "A shallow level's depth isn't the hybrid's own, since the model takes its mass and permittivity from the study in r²SCAN. HSE06 often makes so wide a gap too narrow, by a few tenths of an eV or, in the widest, by over 2 eV, so levels may lie further from one edge or both than is given, and one just inside the true gap may be missed.", "The remaining notes are on the crystal's structure and ground state.", "The crystal lies 6 meV per atom above another structure of this formula, a measured one (COD 2300450) in space group P6_3mc too but with its atoms arranged differently."], "on_the_method": {"known_error": "Twenty donors' levels were 0.13 eV from measured ones on average, but the eight deeper than 0.1 eV were 0.3 off and the worst 1.2."}}, "run_times": {"this_property": ["Our DFT code, r²SCAN single point (12 atoms, 98 k-points): 8 s on 4 vCPUs (AMD EPYC).", "Our DFT code, HSE06 single point (12 atoms, 162 k-points): 40 s on 16 vCPUs (AMD EPYC).", "Our DFT code, r²SCAN single point with band energies (12 atoms, 162 k-points, bands at 4 k-points): 9 s on 4 vCPUs (AMD EPYC).", "Our DFT code, r²SCAN DFPT Γ-point phonons, permittivity and Born charges with their ground state (12 atoms, 200 k-points, 675-point k-mesh for the density and further k-points of its own for the field's response): 90 s on 16 vCPUs (AMD EPYC).", "pydefect, finite-size charge corrections, 11 runs: 3 to 4 s each on 4 vCPUs (AMD EPYC), summing to 34 s.", "Its runs, timed or not, include those on the perfect crystal, and the semilocal search for the defect's structures."]}}